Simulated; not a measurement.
{"formula": "Na2LiGaP2", "space_group": "Ibam", "property": "refractive index and optical absorption", "method": {"name": "r²SCAN by independent particles, moved to HSE06's gap, without excitons, local fields, phonons or spin–orbit coupling", "program": "dft", "known_error": "In our tests on 54 crystals with direct gaps over 1.2 eV, it missed the refractive index measured below the gap by 3% on average, while Abbe numbers were about a quarter too high, and absorption near the edge was often only half the measured."}, "notes": ["The onsets share the error of HSE06's gap. In our tests on 150 semiconductors to which it gave 1 to 4 eV, HSE06 missed the measured gap by 0.3 eV on average, and was up to about 1 eV too narrow in ionic ones.", "Coordinates of k are in the reciprocal axes of the conventional cell.", "The remaining notes are on the crystal's structure and ground state.", "The gap in r²SCAN is typically 20 to 30% too narrow, by our tests."], "caution": "Some of these results are doubtful; see the notes after them.", "values": {"refractive_index_at_long_wavelengths": 2.65, "electronic_permittivity": 7.02, "refractive_index_at_589_nm": 2.95, "refractive_index_at_589_nm_by_polarisation": {"along a": 2.89, "along b": 2.84, "along c": 3.09}, "birefringence_at_long_wavelengths": 0.182, "birefringence_at_589_nm": 0.251, "abbe_number": null, "onset_of_direct_absorption_at_1_per_μm_eV": 2.63, "onset_above_band_gap_eV": 0.92, "onset_of_direct_absorption_at_10_per_μm_eV": 2.93, "direct_absorption_at_589_nm_per_μm": 0.12, "efficiency_of_an_ideal_solar_cell_0.5_μm_thick_by_direct_absorption_percent": 8.5}, "structure": {"cell": {"a": 5.706, "b": 13.435, "c": 5.992}, "sites": [["Na", "8j", 0.234, 0.1775, 0], ["Li", "4a", 0, 0, 0.25], ["Ga", "4b", 0.5, 0, 0.25], ["P", "8j", 0.2276, 0.3963, 0]], "relaxed_in": "r²SCAN", "starting_structure": "a calculated one, made by putting other elements into a structure from the Materials Project or the Crystallography Open Database and relaxing it with the learned potential PET-OMat"}, "ground_state": {"method": "r²SCAN", "program": "dft", "energy_above_hull_meV_per_atom": 22, "magnetic_order": "none"}, "notes_on_the_results": {"notes": ["Every transition is moved up by 0.45 eV, which makes the least direct gap 1.93 eV, as in HSE06. The band gap in HSE06 is 1.71 eV, and without phonons nothing is absorbed between the two.", "The transition across r²SCAN's least direct gap, at the zone-boundary point k = (0, 1, 0), is forbidden or nearly so: its Kane energy 2|p|²/m is under 0.01 eV. The first transition at that point whose mean Kane energy is 1 eV or more lies 2.01 eV higher.", "Direct absorption that is under 1 per μm, but can still matter in a thick piece, begins at the least direct gap of 1.93 eV.", "Some polarisation reaches 1 per μm at 2.60 eV, and at 2.83 eV all of them do, a spread of 0.23 eV. By axis, it is first reached at 2.60 eV along a, 2.83 eV along b and 2.65 eV along c.", "Up to 9 eV, the mean ε₂, smoothed by 0.1 eV, has a peak of 15 at 5.0 eV.", "Light of 589 nm lies above the direct gap, so the index there is the real part of a complex one, which we haven't tested and which can change fast with the wavelength. The mean index rises by 0.3128 from 656 to 486 nm, for an Abbe number of 6.2, which doesn't count, since the crystal absorbs at or near those wavelengths.", "Sunlight (AM1.5G) offers 22.1 mA/cm² above the band gap of 1.71 eV, of which a film 500 nm thick on a mirror, with no reflection at its front, absorbs 6.7 by direct transitions. With only the radiative loss of a perfect absorber with that gap, a film's efficiency would be 8.5%.", "The remaining notes are on the crystal's structure and ground state.", "The crystal lies 22 meV per atom above another structure of this formula, one from OQMD in space group Cmce."]}, "run_times": {"this_property": ["HSE06 single point with band energies (12 atoms, 64 k-points, bands at 1 k-point): 19 s on 16 vCPUs (Intel Xeon).", "r²SCAN single point with independent-particle optics (12 atoms, 75 k-points, 90 bands, k·p interpolation between the k-points): 72 s on 4 vCPUs (Intel Xeon).", "r²SCAN single point with independent-particle optics (12 atoms, 75 k-points, 1 k-point for the optics, 18 empty bands): 19 s on 4 vCPUs (Intel Xeon).", "Together these used 11 vCPU-minutes."]}}